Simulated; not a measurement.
{"formula": "Cu2Ni3Se8", "space_group": "C2/m", "property": "Bader charges", "method": {"name": "r²SCAN, with Bader's analysis of the density", "program": "our DFT code", "known_error": "In our tests on over 100 crystals, our DFT code's and VASP's mean charges of an element differed by 0.01 e in the median, and by about 0.3 e at most, in perchlorates, where our DFT code's match a calculation with all the electrons."}, "notes": ["Sites are numbered by element in the order of the structure's list, and are given only where an element's atoms differ by 0.05 e or more.", "A Bader charge is not an oxidation state: in a salt it's usually smaller, and in an alloy it also counts how the atoms share the space.", "Our own script averages the atoms' charges, and gives any maximum of the density on a bond between two like atoms of a non-metal or metalloid to those atoms.", "Electrons between the atoms, as in an electride, count as an atom's unless the density has a maximum there."], "structure": {"cell": {"a": 10.772, "b": 7.017, "c": 6.489, "beta": 100.74}, "sites": [["Cu", "4i", 0.2961, 0, 0.9217], ["Ni", "2a", 0, 0, 0], ["Ni", "4h", 0, 0.2473, 0.5], ["Se", "4i", 0.1145, 0, 0.3639], ["Se", "4i", 0.3747, 0, 0.5949], ["Se", "8j", 0.1204, 0.2336, 0.8548]], "relaxed_in": "r²SCAN", "starting_structure": "a calculated one from the Alexandria database"}, "values": {"mean_charges_e": {"Cu": 0.5, "Ni": 0.49, "Se": -0.31}, "charges_of_unlike_sites_e": {"Se1": -0.21, "Se2": -0.34, "Se3": -0.35}, "mean_basin_volumes_Å3": {"Cu": 13.0, "Ni": 10.6, "Se": 22.9}}, "ground_state": {"method": "r²SCAN", "program": "our DFT code", "energy_above_hull_meV_per_atom": 44, "magnetic_order": "none"}, "run_times": {"this_property": ["Our DFT code, r²SCAN single point with Bader charges (13 atoms, 392 k-points): 25 s on 16 vCPUs (AMD EPYC)."]}}